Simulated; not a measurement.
{"formula": "KGaGeTe3", "space_group": "Cmcm", "property": "plasma frequency and Fermi velocity", "method": {"name": "r²SCAN+rVV10", "program": "The DFT code and BoltzTraP2 26.3.1", "known_error": "In our tests on 28 metals, its plasma frequencies missed the measured ones by 13% in the median and were mostly too high, most of all in the magnets Fe and FeSn, at 1.7 and 2.6 times the measured."}, "caution": "Some of these results are doubtful; see the notes after them.", "structure": {"cell": {"a": 4.313, "b": 15.425, "c": 11.231}, "sites": [["K", "4c", 0, 0.2527, 0.25], ["Ga", "4c", 0, 0.5446, 0.25], ["Ge", "4a", 0, 0, 0], ["Te", "4c", 0, 0.9385, 0.25], ["Te", "8f", 0, 0.3692, 0.5529]], "relaxed_in": "r²SCAN+rVV10", "starting_structure": "a calculated one from the Open Quantum Materials Database"}, "values": {"plasma_frequency_eV": null, "rms_fermi_velocity_1e5_m_per_s": null, "resistivity_times_mean_free_path_1e-16_ohm_m2": null}, "ground_state": {"method": "r²SCAN+rVV10", "program": "dft", "energy_above_hull_meV_per_atom": 39, "magnetic_order": "none"}, "notes_on_the_results": {"notes": ["BoltzTraP2 interpolated the bands from 1777 irreducible k-points. The sums over the Fermi surface are at 300 K, without spin–orbit coupling. The plasma frequency is Drude's, unscreened. All electrons are taken to have one mean free path λ, which isn't calculated. Correlations that make electrons heavier are left out. The figures below failed a check, so they are only a guide, and aren't given as values.", "The plasma frequency is 0.60 eV along c, 0.33 along a and 0.17 along b, with a root mean square of 0.41. The root-mean-square velocity is 3.38 × 10⁵ m/s. On their own k-mesh, these sums have 0.017 states per eV and atom at the Fermi level.", "The resistivity times λ is 567 × 10⁻¹⁶ Ω m² along c, 1400 along a and 4200 along b, with a harmonic mean of 1100. A product of over 999 isn't given as a value, since it is only rough, and the k-mesh's noise can make it far too low.", "With under 0.02 states per eV and atom at the Fermi level the sums are unsure, since the k-meshes may miss or misjudge such small pockets of carriers.", "A plasma frequency under 0.2 eV may be mostly the k-mesh's noise.", "The remaining notes are on the crystal's structure and ground state.", "The ground state's bands, in r²SCAN+rVV10, touch or overlap only slightly, and that functional can close a real gap."]}, "run_times": {"this_property": ["r²SCAN+rVV10 single point with band energies, 9 runs (12 atoms, 144 k-points): from 14 s (bands at 64 k-points) to 57 s (bands at 714 k-points) on 16 vCPUs, summing to 5.2 min.", "BoltzTraP2, band interpolation and Boltzmann transport, 5 runs (12 atoms, 3 bands): from 1 s (64 irreducible k-points) to 13 s (1,777 irreducible k-points) on 4 vCPUs (AMD EPYC), summing to 21 s.", "Together these used 85 vCPU-minutes."]}}